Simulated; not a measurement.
{"formula": "Ba4OCl6", "space_group": "P6_3mc", "property": "spontaneous polarisation and its reversal", "method": {"name": "r²SCAN+rVV10, by the Berry phase along a path from a relaxed non-polar structure, at 0 K", "program": "The DFT code, with our own scripts for that structure, the path, the branch and the barrier", "known_error": "In our tests on 22 ferroelectric phases, the polarisation at 0 K was typically 28% from the one measured at finite temperature and usually too high, by half or more in all five with barriers under 5 meV per atom. At worst it was 6.6 times the measured one in SrBi₂Ta₂O₉ and 3.5 times in Sn₂P₂S₆, or 1.9 and 2.3 times other published values, which we took up only after seeing those misses. No measurement tests the barrier or the field."}, "notes": ["The polarisation by this route is the change from the reference, a non-polar structure halfway to the reversed crystal, on the one branch that the Berry phase follows over 7 points of a path from there to the crystal, which are interpolated and not relaxed. It is the charge that this route carries, and one that moves other atoms, or turns whole molecules, can give another size or the opposite sign.", "The reference was relaxed with its symmetry held, and is given with its own axes, origin and order of sites.", "The shifts of the crystal's sites run from the reference to the crystal, and are measured from the mean of the O atoms.", "The reference is the top of the path. Another route could be easier.", "Of four far references that were found, DFT was given only the two that a learned potential, PET-OMat, chose after relaxing each itself. No value here is the potential's.", "References were sought only in the crystal's primitive cell. An antipolar order that needs a larger cell wasn't tried, and could lie far lower, even below the crystal.", "The remaining notes are on the crystal's structure and ground state.", "The gap of a halide in r²SCAN+rVV10 is typically 25 to 35% too narrow, by our tests."], "caution": "Some of these results are doubtful; see the notes after them.", "values": {"spontaneous_polarisation_μC_per_cm2": null, "switching_barrier_upper_bound_meV_per_atom": 63.9, "polar_well_depth_upper_bound_meV_per_atom": 63.9, "ideal_switching_field_upper_bound_MV_per_cm": null, "polarisation_by_this_route_μC_per_cm2": 3.1, "its_components_along_the_axes_μC_per_cm2": {"c": -3.1}, "quanta_between_branches_μC_per_cm2": {"c": 18.6}, "shifts_along_the_polarisation_Å": {"Ba1": -1.25, "Ba2": -0.76, "O": 0.0, "Cl1": -1.49, "Cl2": -1.02}, "reference_band_gap_eV": 4.04, "reference_energy_above_the_crystal_meV_per_atom": 63.9, "reference_structure": {"space_group": "P6_3/mmc", "cell": {"a": 10.248, "c": 6.732}, "sites": [["Ba", "2c", "1/3", "2/3", 0.25], ["Ba", "6h", 0.8044, 0.6088, 0.25], ["O", "2d", "1/3", "2/3", 0.75], ["Cl", "6g", 0.5, 0, 0], ["Cl", "6h", 0.1508, 0.3016, 0.25]]}}, "structure": {"cell": {"a": 9.968, "c": 7.487}, "sites": [["Ba", "2b", "1/3", "2/3", 0], ["Ba", "6c", 0.1955, 0.8045, 0.4349], ["O", "2b", "1/3", "2/3", 0.3333], ["Cl", "6c", 0.1448, 0.8552, 0.0325], ["Cl", "6c", 0.4716, 0.5284, 0.7199]], "relaxed_in": "r²SCAN+rVV10", "starting_structure": "a measured one from the Crystallography Open Database"}, "ground_state": {"method": "r²SCAN+rVV10", "program": "dft", "energy_above_hull_meV_per_atom": 0, "magnetic_order": "none"}, "notes_on_the_results": {"notes": ["The polarisation is given as this route's and not as the crystal's, since the route carries so little charge for its barrier that a field is unlikely to drive it.", "No switching field is given, since the polarisation, as interpolated over 4 even steps, grows only slowly along part of the path, or falls there.", "The path has a gap at every point that was calculated.", "The search went on to far references, which take a large shear, or a shift of over 1.2 Å for some atom or 0.56 Å as a root mean square. Their paths' values are printed only for comparison, since a real crystal may well not switch by so long a route.", "A far one, in space group Cmce, lies 174 meV per atom above the crystal. Its unrelaxed path's barrier is 184 meV per atom, and it carries 31.0 μC/cm²."]}, "run_times": {"this_property": ["r²SCAN+rVV10 relaxation, 6 runs (22 atoms): from 7 s (16 k-points, 2 steps) to 33 s (16 k-points, 13 steps) on 16 vCPUs (AMD EPYC), summing to 94 s.", "r²SCAN+rVV10 single point, 3 runs (22 atoms): from 11 s (72 k-points) to 15 s (96 k-points) on 16 vCPUs, summing to 39 s.", "r²SCAN+rVV10 single point with band energies, 4 runs (22 atoms): from 10 s (16 k-points, bands at 8 k-points) to 18 s (16 k-points, bands at 31 k-points) on 16 vCPUs (AMD EPYC), summing to 53 s.", "r²SCAN+rVV10 single point with Berry-phase polarisation, 17 runs (22 atoms, 36 k-points): 21 to 39 s each on 4 vCPUs (AMD EPYC), summing to 8.6 min.", "The learned potential PET-OMat, screening of polarisation-switching paths (22 atoms, 4 paths): 30 s on 4 vCPUs (AMD EPYC).", "Together these used 86 vCPU-minutes."]}}